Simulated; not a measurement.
{"series": "On fluorinated bixbyite Y₂O₃(111), with 3.1 F per nm², one Y atom takes one acac after another", "what_changes": "their number", "about": "These values are gathered from the members' own records, and the series may have further members that aren't given here. A pair of members is compared in the methods that have both. The methods disagree on it if two put it in opposite orders, each by more than any stated margin, and it's otherwise too close to tell if one is within that margin. Signs are counted likewise. A percentage is null where the mean size is within the margin. Agreement between methods doesn't show that they're right.", "quantities": [{"quantity": "the energy for the atom to leave with its ligands, in eV", "methods_and_checks": ["A model of a step in thermal atomic layer etching. Materials and reagents are varied systematically, so this pair needn't be a known or workable etch. Each value is the energy of its equation's right side less the left, so a large positive one is a very unfavourable step. What isn't in square brackets is a gas. Each gas is the one written molecule, though some would condense or form dimers, as those of Al and Ga do strongly. Plane-wave PAW DFT, with no zero-point terms. Learned potentials proposed the structures, r²SCAN+rVV10 converged them, and any other method is a single point on those. RPBE has no dispersion term, so can put a state that dispersion binds, as it does a large adsorbed molecule, far too high. This sort missed our check against the temperatures at which chlorosilanes and TiCl₄ begin to etch fluoride powders, which tests only an order. Over 17 cases, the energy of an atom's whole removal from one flat face in r²SCAN+rVV10 put 28 of 38 like pairs (74%) in the measured order, where the mark was 75% and chance gives 50%. Those cases rest on seven slabs, and no other ligand or sort of surface was tested. With two or more ligands on the atom, one search alone can miss a far lower form. "], "members": [{"member": "1", "note": "[Y with 1 acac] → [vacancy] + YF₂(acac). With 1 acac, 1 of the surface's own F has gone to a new site, and that state's energy includes this, on which the methods can differ much.", "r²SCAN+rVV10": 7.69, "HSE06-D3(BJ)": 7.66, "rev-vdW-DF2": 6.8, "RPBE": 4.41, "ωB97M-V": 8.01}, {"member": "2", "note": "No reliable value was found."}, {"member": "3", "note": "[Y with 3 acac] → [vacancy] + Y(acac)₃. With 3 acac, 1 of the surface's own F has gone to a new site, and that state's energy includes this, on which the methods can differ much. By a learned potential, the surface with 3 acac on its Y atom and 3 F fewer is metastable by about 0.7 eV.", "r²SCAN+rVV10": 6.21, "HSE06-D3(BJ)": 6.36, "rev-vdW-DF2": 5.31, "RPBE": 1.4, "ωB97M-V": 6.57}], "agreement": {"margin": 0.03, "all methods but RPBE": {"on_each_member's_sign": {"agree": 2, "disagree": 0}, "on_each_pair's_order": {"agree": 1, "disagree": 0}}, "all methods": {"on_each_member's_sign": {"agree": 2, "disagree": 0}, "on_each_pair's_order": {"agree": 1, "disagree": 0}}, "HSE06-D3(BJ) against r²SCAN+rVV10": {"on_each_member's_sign": {"agree": 2, "disagree": 0}, "on_each_pair's_order": {"agree": 1, "disagree": 0}, "mean_difference": 0.06, "mean_absolute_difference_as_percent_of_the_mean_size": 1.3, "mean_absolute_difference_in_changes_between_members_as_percent_of_their_mean_size": 12.2}, "rev-vdW-DF2 against r²SCAN+rVV10": {"on_each_member's_sign": {"agree": 2, "disagree": 0}, "on_each_pair's_order": {"agree": 1, "disagree": 0}, "mean_difference": -0.895, "mean_absolute_difference_as_percent_of_the_mean_size": 12.9, "mean_absolute_difference_in_changes_between_members_as_percent_of_their_mean_size": 0.7}, "ωB97M-V against r²SCAN+rVV10": {"on_each_member's_sign": {"agree": 2, "disagree": 0}, "on_each_pair's_order": {"agree": 1, "disagree": 0}, "mean_difference": 0.34, "mean_absolute_difference_as_percent_of_the_mean_size": 4.9, "mean_absolute_difference_in_changes_between_members_as_percent_of_their_mean_size": 2.7}, "RPBE against r²SCAN+rVV10": {"on_each_member's_sign": {"agree": 2, "disagree": 0}, "on_each_pair's_order": {"agree": 1, "disagree": 0}, "mean_difference": -4.04, "mean_absolute_difference_as_percent_of_the_mean_size": 58.2, "mean_absolute_difference_in_changes_between_members_as_percent_of_their_mean_size": 103.4}}}, {"quantity": "the energy of the whole removal from this site, in eV", "methods_and_checks": ["A model of a step in thermal atomic layer etching. Materials and reagents are varied systematically, so this pair needn't be a known or workable etch. Each value is the energy of its equation's right side less the left, so a large positive one is a very unfavourable step. What isn't in square brackets is a gas. Each gas is the one written molecule, though some would condense or form dimers, as those of Al and Ga do strongly. Plane-wave PAW DFT, with no zero-point terms. Learned potentials proposed the structures, r²SCAN+rVV10 converged them, and any other method is a single point on those. RPBE has no dispersion term, so can put a state that dispersion binds, as it does a large adsorbed molecule, far too high. This sort missed our check against the temperatures at which chlorosilanes and TiCl₄ begin to etch fluoride powders, which tests only an order. Over 17 cases, the energy of an atom's whole removal from one flat face in r²SCAN+rVV10 put 28 of 38 like pairs (74%) in the measured order, where the mark was 75% and chance gives 50%. Those cases rest on seven slabs, and no other ligand or sort of surface was tested. With two or more ligands on the atom, one search alone can miss a far lower form. "], "members": [{"member": "1", "note": "[surface] + Hacac → [vacancy] + YF₂(acac) + HF.", "r²SCAN+rVV10": 7.75, "HSE06-D3(BJ)": 7.45, "rev-vdW-DF2": 6.92, "RPBE": 5.23, "ωB97M-V": 7.96}, {"member": "2", "note": "[surface] + 2 Hacac → [vacancy] + YF(acac)₂ + 2 HF.", "r²SCAN+rVV10": 7.35, "HSE06-D3(BJ)": 7.04, "rev-vdW-DF2": 6.62, "RPBE": 5.09, "ωB97M-V": 7.48}, {"member": "3", "note": "[surface] + 3 Hacac → [vacancy] + Y(acac)₃ + 3 HF.", "r²SCAN+rVV10": 7.19, "HSE06-D3(BJ)": 6.86, "rev-vdW-DF2": 6.54, "RPBE": 5.21, "ωB97M-V": 7.21}], "agreement": {"margin": 0.03, "all methods but RPBE": {"on_each_member's_sign": {"agree": 3, "disagree": 0}, "on_each_pair's_order": {"agree": 3, "disagree": 0}}, "all methods": {"on_each_member's_sign": {"agree": 3, "disagree": 0}, "on_each_pair's_order": {"agree": 1, "disagree": 1, "too_close_to_tell": 1}}, "HSE06-D3(BJ) against r²SCAN+rVV10": {"on_each_member's_sign": {"agree": 3, "disagree": 0}, "on_each_pair's_order": {"agree": 3, "disagree": 0}, "mean_difference": -0.313, "mean_absolute_difference_as_percent_of_the_mean_size": 4.2, "mean_absolute_difference_in_changes_between_members_as_percent_of_their_mean_size": 5.4}, "rev-vdW-DF2 against r²SCAN+rVV10": {"on_each_member's_sign": {"agree": 3, "disagree": 0}, "on_each_pair's_order": {"agree": 3, "disagree": 0}, "mean_difference": -0.737, "mean_absolute_difference_as_percent_of_the_mean_size": 9.9, "mean_absolute_difference_in_changes_between_members_as_percent_of_their_mean_size": 32.1}, "ωB97M-V against r²SCAN+rVV10": {"on_each_member's_sign": {"agree": 3, "disagree": 0}, "on_each_pair's_order": {"agree": 3, "disagree": 0}, "mean_difference": 0.12, "mean_absolute_difference_as_percent_of_the_mean_size": 1.6, "mean_absolute_difference_in_changes_between_members_as_percent_of_their_mean_size": 33.9}, "RPBE against r²SCAN+rVV10": {"on_each_member's_sign": {"agree": 3, "disagree": 0}, "on_each_pair's_order": {"agree": 1, "disagree": 1, "too_close_to_tell": 1}, "mean_difference": -2.25, "mean_absolute_difference_as_percent_of_the_mean_size": 30.3, "mean_absolute_difference_in_changes_between_members_as_percent_of_their_mean_size": 96.4}}}, {"quantity": "the energy of the whole removal from this site by that reagent, in eV", "methods_and_checks": ["A model of a step in thermal atomic layer etching. Materials and reagents are varied systematically, so this pair needn't be a known or workable etch. Each value is the energy of its equation's right side less the left, so a large positive one is a very unfavourable step. What isn't in square brackets is a gas. Each gas is the one written molecule, though some would condense or form dimers, as those of Al and Ga do strongly. Plane-wave PAW DFT, with no zero-point terms. Learned potentials proposed the structures, r²SCAN+rVV10 converged them, and any other method is a single point on those. RPBE has no dispersion term, so can put a state that dispersion binds, as it does a large adsorbed molecule, far too high. This sort missed our check against the temperatures at which chlorosilanes and TiCl₄ begin to etch fluoride powders, which tests only an order. Over 17 cases, the energy of an atom's whole removal from one flat face in r²SCAN+rVV10 put 28 of 38 like pairs (74%) in the measured order, where the mark was 75% and chance gives 50%. Those cases rest on seven slabs, and no other ligand or sort of surface was tested. With two or more ligands on the atom, one search alone can miss a far lower form. "], "members": [{"member": "1", "note": "[surface] + Sn(acac)₂ → [vacancy] + YF₂(acac) + SnF(acac).", "r²SCAN+rVV10": 7.52, "HSE06-D3(BJ)": 7.22, "rev-vdW-DF2": 6.66, "RPBE": 4.66, "ωB97M-V": 7.81}, {"member": "2", "note": "[surface] + 2 Sn(acac)₂ → [vacancy] + YF(acac)₂ + 2 SnF(acac).", "r²SCAN+rVV10": 6.9, "HSE06-D3(BJ)": 6.59, "rev-vdW-DF2": 6.1, "RPBE": 3.96, "ωB97M-V": 7.19}, {"member": "3", "note": "[surface] + 3 Sn(acac)₂ → [vacancy] + Y(acac)₃ + 3 SnF(acac).", "r²SCAN+rVV10": 6.5, "HSE06-D3(BJ)": 6.18, "rev-vdW-DF2": 5.76, "RPBE": 3.51, "ωB97M-V": 6.77}], "agreement": {"margin": 0.03, "all methods but RPBE": {"on_each_member's_sign": {"agree": 3, "disagree": 0}, "on_each_pair's_order": {"agree": 3, "disagree": 0}}, "all methods": {"on_each_member's_sign": {"agree": 3, "disagree": 0}, "on_each_pair's_order": {"agree": 3, "disagree": 0}}, "HSE06-D3(BJ) against r²SCAN+rVV10": {"on_each_member's_sign": {"agree": 3, "disagree": 0}, "on_each_pair's_order": {"agree": 3, "disagree": 0}, "mean_difference": -0.31, "mean_absolute_difference_as_percent_of_the_mean_size": 4.4, "mean_absolute_difference_in_changes_between_members_as_percent_of_their_mean_size": 2.0}, "rev-vdW-DF2 against r²SCAN+rVV10": {"on_each_member's_sign": {"agree": 3, "disagree": 0}, "on_each_pair's_order": {"agree": 3, "disagree": 0}, "mean_difference": -0.8, "mean_absolute_difference_as_percent_of_the_mean_size": 11.5, "mean_absolute_difference_in_changes_between_members_as_percent_of_their_mean_size": 11.8}, "ωB97M-V against r²SCAN+rVV10": {"on_each_member's_sign": {"agree": 3, "disagree": 0}, "on_each_pair's_order": {"agree": 3, "disagree": 0}, "mean_difference": 0.283, "mean_absolute_difference_as_percent_of_the_mean_size": 4.1, "mean_absolute_difference_in_changes_between_members_as_percent_of_their_mean_size": 2.0}, "RPBE against r²SCAN+rVV10": {"on_each_member's_sign": {"agree": 3, "disagree": 0}, "on_each_pair's_order": {"agree": 3, "disagree": 0}, "mean_difference": -2.93, "mean_absolute_difference_as_percent_of_the_mean_size": 42.0, "mean_absolute_difference_in_changes_between_members_as_percent_of_their_mean_size": 12.7}}}]}